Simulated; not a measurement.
{"series": "ScCp2* → Sc(cyclo[CCHCHCHCH])(Cp)* + H* (Cp is cyclopentadienyl, C5H5), on the clean faces of conductors", "what_changes": "the face", "about": "These values are gathered from the members' own records, and the series may have further members that aren't given here. A pair of members is compared in the methods that have both. The methods disagree on it if two put it in opposite orders, each by more than any stated margin, and it's otherwise too close to tell if one is within that margin. Signs are counted likewise. A percentage is null where the mean size is within the margin. Agreement between methods doesn't show that they're right.", "quantities": [{"quantity": "the reaction's energy, in eV", "methods_and_checks": ["Plane-wave PAW DFT. rev-vdW-DF2 made the structures and vibrations, from starts that learned potentials proposed, and r²SCAN+rVV10, optB88-vdW and RPBE are single points on those structures. optB88-vdW is close kin to rev-vdW-DF2, so their agreement shows little, and RPBE has no dispersion, so it binds large fragments too weakly. A star marks what is adsorbed. Each fragment is alone in its cell on a clean face, where a film that grows is crowded and rough. Energies are electronic, with no zero-point energy unless they say so. Against 9 binding energies of H, O and small molecules on Ru, Rh and Ir, derived from measurements, the mean absolute error was 0.33 eV (29% of the mean size) in rev-vdW-DF2, 0.49 (43%) in r²SCAN+rVV10, 0.33 (29%) in optB88-vdW and 0.29 (25%) in RPBE. In rev-vdW-DF2, all of them were too strong. RPBE's error is mostly that of NH₃ and two alkanes, which it binds too weakly or not at all. In rev-vdW-DF2, 7 differences between them of over 0.2 eV (0.61 on average) were 25% off, and 100% had the right sign. So rev-vdW-DF2 missed our pass mark (0.2 eV and 25%, with differences under 50% off and 85% right in sign). Trends between faces are barely tested. No measured case had a halogen, a precursor or a large ligand, or was on Mo or a compound. In all 26 whole reactions that were checked against tabulated enthalpies (of metal halides, carbonyls and RuO₄), all four methods put the way from the gaseous precursor to the film too far uphill, by a mean 1.6 to 1.9 eV a molecule (47% to 57% of the mean size). Their spread doesn't show this error, and how it's shared among the steps is unknown."], "members": [{"member": "Al₃Sc(111)", "rev-vdW-DF2": -0.42, "r²SCAN+rVV10": -0.52, "optB88-vdW": -0.43, "RPBE": -0.29}, {"member": "ScSi(010)", "rev-vdW-DF2": -0.3, "r²SCAN+rVV10": -0.34, "optB88-vdW": -0.33, "RPBE": -0.19}], "agreement": {"margin": 0.05, "all methods but RPBE": {"on_each_member's_sign": {"agree": 2, "disagree": 0}, "on_each_pair's_order": {"agree": 1, "disagree": 0}}, "all methods": {"on_each_member's_sign": {"agree": 2, "disagree": 0}, "on_each_pair's_order": {"agree": 1, "disagree": 0}}, "r²SCAN+rVV10 against rev-vdW-DF2": {"on_each_member's_sign": {"agree": 2, "disagree": 0}, "on_each_pair's_order": {"agree": 1, "disagree": 0}, "mean_difference": -0.07, "mean_absolute_difference_as_percent_of_the_mean_size": 19.4, "mean_absolute_difference_in_changes_between_members_as_percent_of_their_mean_size": 50.0}, "optB88-vdW against rev-vdW-DF2": {"on_each_member's_sign": {"agree": 2, "disagree": 0}, "on_each_pair's_order": {"agree": 1, "disagree": 0}, "mean_difference": -0.02, "mean_absolute_difference_as_percent_of_the_mean_size": 5.6, "mean_absolute_difference_in_changes_between_members_as_percent_of_their_mean_size": 16.7}, "RPBE against rev-vdW-DF2": {"on_each_member's_sign": {"agree": 2, "disagree": 0}, "on_each_pair's_order": {"agree": 1, "disagree": 0}, "mean_difference": 0.12, "mean_absolute_difference_as_percent_of_the_mean_size": 33.3, "mean_absolute_difference_in_changes_between_members_as_percent_of_their_mean_size": 16.7}}}, {"quantity": "the barrier, as the rise from the reactants to the highest of them, the top and the products, in eV", "methods_and_checks": ["Plane-wave PAW DFT. rev-vdW-DF2 made the structures and vibrations, from starts that learned potentials proposed, and r²SCAN+rVV10, optB88-vdW and RPBE are single points on those structures. optB88-vdW is close kin to rev-vdW-DF2, so their agreement shows little, and RPBE has no dispersion, so it binds large fragments too weakly. A star marks what is adsorbed. Each fragment is alone in its cell on a clean face, where a film that grows is crowded and rough. Energies are electronic, with no zero-point energy unless they say so. Against 15 barriers of small molecules on Ru, Rh, Ir and NiAl, derived from measurements (three are those of functionals that match molecular beams, one of them RPBE), the mean absolute error was 0.41 eV (46% of the mean size) in rev-vdW-DF2, 0.50 (55%) in r²SCAN+rVV10, 0.35 (39%) in optB88-vdW and 0.16 (18%) in RPBE. On average rev-vdW-DF2 put the 7 from the gas 0.56 eV (77%) too low, the 5 splittings on the surface 0.29 eV (31%) too low and the 3 recombinations 0.28 eV (22%) too high. In rev-vdW-DF2, 29 differences between them of over 0.2 eV (0.87 on average) were 58% off, and 86% had the right sign. So rev-vdW-DF2 missed our pass mark (0.2 eV and 25%, with differences under 50% off and 85% right in sign). RPBE met it. Trends between faces are barely tested. No measured case had a halogen, a precursor or a large ligand, or was on Mo or a silicide. In all 26 whole reactions that were checked against tabulated enthalpies (of metal halides, carbonyls and RuO₄), all four methods put the way from the gaseous precursor to the film too far uphill, by a mean 1.6 to 1.9 eV a molecule (47% to 57% of the mean size). Their spread doesn't show this error, and how it's shared among the steps is unknown."], "members": [{"member": "Al₃Sc(111)", "rev-vdW-DF2": 0.83, "r²SCAN+rVV10": 0.81, "optB88-vdW": 0.87, "RPBE": 0.93}, {"member": "ScSi(010)", "rev-vdW-DF2": 0.71, "r²SCAN+rVV10": 0.74, "optB88-vdW": 0.73, "RPBE": 0.77}], "agreement": {"margin": 0.05, "all methods but RPBE": {"on_each_member's_sign": {"agree": 2, "disagree": 0}, "on_each_pair's_order": {"agree": 1, "disagree": 0}}, "all methods": {"on_each_member's_sign": {"agree": 2, "disagree": 0}, "on_each_pair's_order": {"agree": 1, "disagree": 0}}, "r²SCAN+rVV10 against rev-vdW-DF2": {"on_each_member's_sign": {"agree": 2, "disagree": 0}, "on_each_pair's_order": {"agree": 1, "disagree": 0}, "mean_difference": 0.005, "mean_absolute_difference_as_percent_of_the_mean_size": 3.2, "mean_absolute_difference_in_changes_between_members_as_percent_of_their_mean_size": 41.7}, "optB88-vdW against rev-vdW-DF2": {"on_each_member's_sign": {"agree": 2, "disagree": 0}, "on_each_pair's_order": {"agree": 1, "disagree": 0}, "mean_difference": 0.03, "mean_absolute_difference_as_percent_of_the_mean_size": 3.9, "mean_absolute_difference_in_changes_between_members_as_percent_of_their_mean_size": 16.7}, "RPBE against rev-vdW-DF2": {"on_each_member's_sign": {"agree": 2, "disagree": 0}, "on_each_pair's_order": {"agree": 1, "disagree": 0}, "mean_difference": 0.08, "mean_absolute_difference_as_percent_of_the_mean_size": 10.4, "mean_absolute_difference_in_changes_between_members_as_percent_of_their_mean_size": 33.3}}}]}